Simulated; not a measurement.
{"formula": "U2O2Te", "space_group": "I4/mmm", "property": "surface energy and work function", "of": {"face": "(0 0 1)", "termination": "half a plane of Te, with U at 1.96 Å beneath it as cut"}, "method": {"name": "r²SCAN on a slab", "program": "dft", "known_error": "In our r²SCAN tests on four faces of Fe and Ni, work functions were 0.25 to 1.0 eV too low, and Fe's mean surface energy matched measurement; other magnets' are untested."}, "notes": ["The slab was started in the crystal's magnetic order, and no other was tried at the face.", "Its f electrons can settle in other orbitals than the crystal's, which isn't checked directly. In our tests that moved a metal's surface energy by about 0.1 J/m², and made an oxide's far too high.", "The surface stress is rough: in our test on one face of a metal, it went from 0.8 to 1.9 N/m with the mesh and the thickness.", "The moments are sizes, for each element's outermost atoms, however deep those lie. Each is within a sphere whose radius is about 0.4 of its atom's shortest bond, so a change in that bond at the face changes the value by that alone.", "The cut leaves half of one plane on each side, and a face that ends in a whole plane can have very different values.", "The cut breaks 25.1 U–Te (3.43 to 3.45 Å) bonds per nm², for the two new faces together.", "The slab is bare and stoichiometric. A learned potential (PET-OMat) chose its cut and starting positions, from which r²SCAN relaxed it. A reconstruction may have been missed, and no other thickness was tried.", "The values leave out spin–orbit coupling.", "The remaining notes are on the crystal's structure and ground state.", "A partly filled 5f shell has several states in r²SCAN, and a calculation can end in one that is up to 0.1 eV per atom above the lowest, with another gap and another ranking of the magnetic orders. In our tests, r²SCAN's volumes for metals with moments on uranium ran from 4% too small to 7% too large.", "DFT can miss strong correlation in the 5f bands of uranium, so the real states at the Fermi level may be quite different.", "Without a U, r²SCAN can turn an insulating oxide or halide with moments into a metal.", "r²SCAN can give a metal moments that are too large, or that the real one lacks, and can choose the wrong order."], "caution": "The crystal's structure or ground state is in some doubt; see the notes after the results.", "structure": {"cell": {"a": 3.995, "c": 12.836}, "sites": [["U", "4e", 0, 0, 0.3471], ["O", "4d", 0, 0.5, 0.25], ["Te", "2a", 0, 0, 0]], "relaxed_in": "r²SCAN", "starting_structure": "a calculated one from the Materials Project", "slab": {"atoms": 40, "thickness_A": 12.8, "surface_cell": {"a": 7.99, "b": 8.93, "gamma": 63.5}}}, "values": {"surface_energy_J_per_m2": 0.68, "work_function_eV": 4.25, "tensile_surface_stress_averaged_over_directions_N_per_m": 0.4, "outer_atoms_move_out_from_slab_middle_A": {"Te": -0.21}, "moment_within_spheres_of_topmost_atoms_μB": {"U": 2.25}, "their_moment_within_spheres_in_the_crystal_μB": {"U": 2.27}}, "ground_state": {"method": "r²SCAN", "program": "dft", "energy_above_hull_meV_per_atom": 0, "magnetic_order": "ferromagnetic", "kind_of_order_is_decided_in_this_method": false}, "notes_on_the_results": {"notes": ["The remaining notes are on the crystal's structure and ground state.", "The ground state's moments on uranium are the spins alone, without the orbital moments that spin–orbit coupling brings. The real moments on uranium, and their order, may be quite different, and in many such metals they vanish.", "The magnetic order is undecided, since the lowest states are too close to rank with confidence.", "Spin–orbit coupling takes the ground state's density of states at the Fermi level from 0.23 to 0.28 per eV per atom."]}, "run_times": {"this_property": ["The learned potential PET-OMat, first guess at the structure, which DFT may not use (20 atoms): 14 s on 4 vCPUs (AMD EPYC).", "The learned potential PET-OMat, screening and relaxations of candidate slabs, 4 runs: from 40 s (at most 96 atoms, 1 face) to 2.4 min (at most 96 atoms, 8 faces) on 16 vCPUs (AMD EPYC), summing to 6.7 min.", "r²SCAN relaxation in a fixed cell, 4 runs (40 atoms, spin-polarised, cell with vacuum): from 9.7 min (30 k-points, 8 steps) to 32 min (25 k-points, 11 steps) on 16 vCPUs (AMD EPYC), summing to 84 min.", "r²SCAN single point, 7 runs (spin-polarised): from 4.7 min (20 atoms, 504 k-points) to 16 min (40 atoms, 49 k-points, cell with vacuum) on 16 vCPUs (AMD EPYC), summing to 58 min.", "r²SCAN single point with band energies (40 atoms, 56 k-points, bands at 20 k-points, spin-polarised, cell with vacuum): 8.8 min on 16 vCPUs (AMD EPYC).", "Together these used 42 vCPU-hours.", "These runs were for 4 cuts of its faces together."]}}